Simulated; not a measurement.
{"formula": "NbVMn2", "space_group": "P4/mmm", "property": "orbital make-up of the electronic states", "method": {"name": "r²SCAN, with Löwdin's projections of the states", "program": "our DFT code", "known_error": "In our tests on 61 crystals, our DFT code and VASP agreed within 0.05 eV on a centre and 1 point on a share nine times in ten, but another choice of orbitals often changes a share by 10 to 60% of itself, and typically moves a centre by 0.1 eV, or by 0.3 for an early metal's d and 0.7 for a metal's p."}, "notes": ["Our DFT code projects the states on free atoms' orbitals, made orthogonal by Löwdin's method, and our own script averages over energy, so counts and shares are approximate.", "A shell's centre is the mean energy of the middle 80% of its filled states, over all its element's atoms, and its marks are the means around their 10% and 90% points. Its count includes its share of the bonds, so a formally empty shell has one too.", "Energies are from the Fermi level, and states are counted down to −12 eV, or −17 for Nb 4d and V 3d. A shell may have gaps between its marks, so its centre is a mean and needn't be a level. Weight in a distant band can pull a mark far out, and the centre too.", "Densities of states are of both spins, and are converged to about 5%, except beside narrow peaks and in dips. Those at the Fermi level are averaged over about 0.1 eV, so beside a steep edge they take in its tail.", "The rest of the states lies in shells that aren't named, such as most elements' outer s, or in no orbital, as between the atoms. Most metals' empty p shells aren't projected on, so their neighbours' counts and shares take in part of that weight.", "The remaining notes are on the crystal's structure and ground state.", "r²SCAN can give a metal moments that are too large, or that the real one lacks, and can choose the wrong order."], "structure": {"cell": {"a": 3.052, "c": 6.206}, "sites": [["Nb", "1a", 0, 0, 0], ["V", "1b", 0, 0, 0.5], ["Mn", "2h", 0.5, 0.5, 0.2629]], "relaxed_in": "r²SCAN", "starting_structure": "a calculated one from the Alexandria database"}, "values": {"filled_shells": {"Nb 4d": {"electrons_per_atom": 4.4, "centre_eV": -2.44, "lower_mark_eV": -4.2, "upper_mark_eV": -0.5}, "V 3d": {"electrons_per_atom": 3.9, "centre_eV": -1.89, "lower_mark_eV": -3.6, "upper_mark_eV": -0.6}, "Mn 3d": {"electrons_per_atom": 5.8, "centre_eV": -2.35, "lower_mark_eV": -3.7, "upper_mark_eV": -0.8}}, "states_at_the_fermi_level_per_eV_per_atom": 0.76, "mean_states_per_eV_per_atom_in_ranges_from_the_fermi_level": {"−1.5 to 0 eV": 1.02, "−0.3 to 0 eV": 0.82, "0 to 0.3 eV": 0.72, "0 to 1.5 eV": 0.85}, "shares_at_the_fermi_level_percent": {"Mn 3d": 40, "Nb 4d": 25, "V 3d": 13, "the rest": 21}, "states_at_the_fermi_level_per_eV_per_atom_of_its_element": {"Nb 4d": 0.77, "V 3d": 0.4, "Mn 3d": 0.6}}, "ground_state": {"method": "r²SCAN", "program": "our DFT code", "energy_above_hull_meV_per_atom": 85, "magnetic_order": "ferrimagnetic"}, "notes_on_the_results": {"notes": ["Within 1.5 eV of the Fermi level the density of states, per eV and atom and averaged over about 0.1 eV, is highest (1.36) at +1.30 eV. Within 1.5 eV of the Fermi level it is lowest (0.59) at +0.85 eV."]}, "run_times": {"this_property": ["Our DFT code, r²SCAN single point with density of states (4 atoms, 864 k-points, 4,851-point k-mesh for the density of states, spin-polarised): 38 s on 4 vCPUs (AMD EPYC)."]}}